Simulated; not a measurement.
{"formula": "CsRbTl2I8", "space_group": "I-4", "property": "orbital make-up of the electronic states", "method": {"name": "r²SCAN+rVV10, with Löwdin's projections of the states", "program": "our DFT code", "known_error": "In our tests on 61 crystals, our DFT code and VASP agreed within 0.05 eV on a centre and 1 point on a share nine times in ten, but another choice of orbitals often changes a share by 10 to 60% of itself, and typically moves a centre by 0.1 eV, or by 0.3 for an early metal's d and 0.7 for a metal's p."}, "notes": ["Our DFT code projects the states on free atoms' orbitals, made orthogonal by Löwdin's method, and our own script averages over energy, so counts and shares are approximate.", "A shell's centre is the mean energy of the middle 80% of its filled states, over all its element's atoms, and its marks are the means around their 10% and 90% points. Its count includes its share of the bonds, so a formally empty shell has one too.", "Energies are from the valence-band top, and states are counted down to −17 eV. A shell may have gaps between its marks, so its centre is a mean and needn't be a level. Weight in a distant band can pull a mark far out, and the centre too.", "The shares of the highest filled and the lowest empty state are means over any states that are degenerate with them. Those within 0.3 eV can differ, since a flatter band nearby can outweigh that state.", "The rest of the states lies in shells that aren't named, such as most elements' outer s, or in no orbital, as between the atoms. Most metals' empty p shells aren't projected on, so their neighbours' counts and shares take in part of that weight.", "The empty d shell of Cs isn't projected on, so the other atoms' shares take in part of that weight.", "These states are calculated without spin–orbit coupling, which would split Cs 5p, I 5p, Rb 4p and Tl 6p.", "The remaining notes are on the crystal's structure and ground state.", "The gap of a halide in r²SCAN+rVV10 is typically 25 to 35% too narrow, by our tests.", "With spin–orbit coupling a gap in r²SCAN+rVV10 is usually too narrow, so it needn't be nearer the real one than the gap without."], "structure": {"cell": {"a": 7.987, "c": 18.018}, "sites": [["Cs", "2a", 0, 0, 0], ["Rb", "2c", 0, 0.5, 0.25], ["Tl", "2b", 0, 0, 0.5], ["Tl", "2d", 0, 0.5, 0.75], ["I", "8g", 0.1579, 0.2421, 0.4111], ["I", "8g", 0.166, 0.7436, 0.835]], "relaxed_in": "r²SCAN+rVV10", "starting_structure": "a calculated one from the Alexandria database"}, "values": {"filled_shells": {"Cs 5p": {"electrons_per_atom": 6.0, "centre_eV": -7.14, "lower_mark_eV": -7.2, "upper_mark_eV": -7.1}, "Rb 4p": {"electrons_per_atom": 6.0, "centre_eV": -9.9, "lower_mark_eV": -10.0, "upper_mark_eV": -9.9}, "Tl 6s": {"electrons_per_atom": 1.3, "centre_eV": -6.0, "lower_mark_eV": -11.4, "upper_mark_eV": -5.4}, "Tl 6p": {"electrons_per_atom": 1.5, "centre_eV": null, "lower_mark_eV": null, "upper_mark_eV": -1.7}, "I 5p": {"electrons_per_atom": 5.3, "centre_eV": -1.07, "lower_mark_eV": -2.7, "upper_mark_eV": -0.3}}, "shares_within_0.3_eV_of_the_valence_band_top_percent": {"I 5p": 99, "the rest": 1}, "shares_within_0.3_eV_of_the_conduction_band_bottom_percent": {"I 5p": 59, "Tl 6s": 34, "the rest": 7}, "shares_of_the_highest_filled_state_percent": {"I 5p": 99, "the rest": 1}, "shares_of_the_lowest_empty_state_percent": {"I 5p": 58, "Tl 6s": 35, "the rest": 7}}, "ground_state": {"method": "r²SCAN+rVV10", "program": "our DFT code", "energy_above_hull_meV_per_atom": 57, "magnetic_order": "none"}, "notes_on_the_results": {"notes": ["Part of Tl 6p lies far down, among the s bands, which pull its lower mark down to −12.0 eV, and can pull its centre too, which comes out at −4.41 eV, so neither is given as a value.", "The highest energy at which Cs 5p holds most of the states is −7.10 eV, and the next band begins 1.50 eV above that. The highest energy at which Rb 4p holds most of the states is −9.85 eV, and the next band begins 2.65 eV above that."]}, "run_times": {"this_property": ["Our DFT code, r²SCAN+rVV10 single point with density of states (12 atoms, 4×4×4 k-mesh, 8×8×8 k-mesh for the density of states): 52 s on 16 vCPUs (AMD EPYC)."]}}